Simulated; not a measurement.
{"formula": "LaIr2Ga2", "space_group": "P4/nmm", "property": "Bader charges", "method": {"name": "r²SCAN, with Bader's analysis of the density", "program": "our DFT code", "known_error": "In our tests on over 100 crystals, our DFT code's and VASP's mean charges of an element differed by 0.01 e in the median, and by about 0.3 e at most, in perchlorates, where our DFT code's match a calculation with all the electrons."}, "notes": ["Sites are numbered by element in the order of the structure's list, and are given only where an element's atoms differ by 0.05 e or more.", "A Bader charge is not an oxidation state: in a salt it's usually smaller, and in an alloy it also counts how the atoms share the space.", "Our own script averages the atoms' charges, and gives any maximum of the density on a bond between two like atoms of a non-metal or metalloid to those atoms.", "Electrons between the atoms, as in an electride, count as an atom's unless the density has a maximum there.", "The values leave out spin–orbit coupling."], "structure": {"origin_choice": 2, "cell": {"a": 4.311, "c": 10.186}, "sites": [["La", "2c", 0.25, 0.25, 0.2397], ["Ir", "2a", 0.75, 0.25, 0], ["Ir", "2c", 0.25, 0.25, 0.6297], ["Ga", "2b", 0.75, 0.25, 0.5], ["Ga", "2c", 0.25, 0.25, 0.8763]], "relaxed_in": "r²SCAN", "starting_structure": "a calculated one from the Open Quantum Materials Database"}, "values": {"mean_charges_e": {"La": 1.67, "Ir": -1.27, "Ga": 0.44}, "charges_of_unlike_sites_e": {"Ir1": -1.05, "Ir2": -1.49}, "mean_basin_volumes_Å3": {"La": 20.5, "Ir": 23.6, "Ga": 13.5}}, "ground_state": {"method": "r²SCAN", "program": "our DFT code", "energy_above_hull_meV_per_atom": 0, "magnetic_order": "none"}, "run_times": {"this_property": ["Our DFT code, r²SCAN single point with Bader charges (10 atoms, 486 k-points): 30 s on 4 vCPUs (AMD EPYC)."]}}